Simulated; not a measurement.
{"formula": "Cs4As2O7", "space_group": "C2", "property": "spin–orbit splittings at the band edges", "method": {"name": "r²SCAN with spin–orbit coupling", "program": "dft", "known_error": "In our tests on 11 semiconductors with no atom heavier than tellurium, r²SCAN's split-off energies were typically 5% under the measured ones (in Carrier and Wei, arXiv:cond-mat/0403409), while its gaps are usually too narrow, and its spin splittings have had only one test against measurement (Sakano et al., arXiv:1205.3005)."}, "notes": ["The bands, and so the gap, were made self-consistent with spin–orbit coupling, with no atom moved.", "The remaining notes are on the crystal's structure and ground state.", "The gap in r²SCAN is typically 20 to 30% too narrow, by our tests."], "values": {"r²SCAN_gap_without_the_coupling_eV": 4.39, "r²SCAN_gap_with_the_coupling_eV": 4.39, "valence_top_at": "Γ", "conduction_bottom_at": "Γ", "valence_spin_splitting_meV": 2, "valence_spin_splitting_coefficient_α_eV_Å": "under 0.05", "conduction_spin_splitting_meV": 0, "conduction_spin_splitting_coefficient_α_eV_Å": "under 0.05"}, "structure": {"cell": {"a": 10.954, "b": 6.898, "c": 7.782, "beta": 104.93}, "sites": [["Cs", "2a", 0, 0, 0], ["Cs", "2b", 0, 0.9925, 0.5], ["Cs", "4c", 0.1751, 0.4811, 0.7048], ["As", "4c", 0.1258, 0.4958, 0.1943], ["O", "2a", 0, 0.4411, 0], ["O", "4c", 0.081, 0.6921, 0.2893], ["O", "4c", 0.1239, 0.2951, 0.3152], ["O", "4c", 0.2419, 0.0291, 0.8702]], "relaxed_in": "r²SCAN", "starting_structure": "a guess, made by putting other elements into another crystal's structure, and relaxing or resizing it with learned potentials"}, "ground_state": {"method": "r²SCAN", "program": "dft", "energy_above_hull_meV_per_atom": 0, "magnetic_order": "none"}, "notes_on_the_results": {"notes": ["Without the coupling, neither edge is a threefold level that lies clear of the other bands, so no split-off energy is given.", "Spins at the valence edge: the band's two branches lie 1.8 meV apart. The edge lies 0.070 Å⁻¹ from Γ, where time reversal makes them meet, and under 1 meV higher than the band there. Near Γ they have no splitting that is linear in k, or one with a coefficient under 0.05 eV Å. The fit gives about 0.014, which is too small to be resolved here.", "Spins at the conduction edge: the band's two branches lie within 1 meV of each other. Near Γ they have no splitting that is linear in k, or one with a coefficient under 0.05 eV Å."]}, "run_times": {"this_property": ["r²SCAN+SOC single point with band energies (13 atoms, 36 k-points, with a search for the band edges over many further k-points): 91 s on 16 vCPUs (Intel Xeon)."]}}